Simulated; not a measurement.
{"material": "amorphous Zr₃₃Ti₃₀Hf₂₃Al₁₄ oxide", "nominal_atomic_percent": {"Al": 4.78, "Hf": 7.85, "O": 65.87, "Ti": 10.24, "Zr": 11.26}, "how_its_cells_were_made": "The learned potential PET-MAD-S 1.6 cooled 6 melts of about 98 atoms (starting temperature 3600 to 4300 K) at 80 to 95 K/ps, with its pressure corrected to DFT's, to 45% of their starting temperature, and then to 300 K in a few ps. VASP, in r²SCAN+rVV10 without spin, then relaxed each glass's atoms and volume at 0 K. Springs kept the hot anions from pairing. So fast a quench leaves more disorder than a real glass has, and the composition may really crystallise or unmix.", "cell": "Number 6 of 6. One cell's values scatter about the glass's.", "atoms_in_the_cell": {"Al": 4, "Hf": 8, "O": 64, "Ti": 10, "Zr": 11}, "structure": {"method": "A learned potential's quench, last relaxed in r²SCAN+rVV10 by our DFT code.", "cubic_cell_side_angstrom": 10.601, "positions_angstrom": {"Al": [[7.36, 7.52, 2.5], [3.14, 6.31, 7.48], [3.34, 8.82, 9.1], [0.02, 8.16, 3.37]], "Hf": [[8.02, 8.75, 9.94], [3.81, 1.38, 0.0], [3.86, 3.36, 7.45], [0.68, 6.5, 9.67], [4.83, 6.32, 4.94], [9.72, 10.58, 5.72], [2.29, 9.13, 5.8], [9.33, 1.14, 9.2]], "O": [[9.83, 5.79, 8.02], [5.69, 0.84, 4.02], [6.54, 9.08, 3.06], [3.6, 9.13, 2.34], [6.82, 3.09, 2.66], [8.37, 7.71, 6.71], [7.74, 10.29, 5.5], [3.32, 6.13, 3.32], [0.78, 8.73, 1.79], [8.25, 10.18, 8.61], [1.67, 8.12, 4.13], [4.3, 9.97, 10.02], [4.18, 7.45, 8.43], [1.79, 1.1, 3.35], [8.46, 1.23, 2.66], [7.01, 10.19, 0.44], [3.32, 1.8, 8.73], [7.75, 5.67, 1.69], [0.38, 10.32, 8.98], [5.97, 5.81, 6.54], [2.04, 3.97, 3.66], [3.88, 5.03, 8.67], [5.79, 8.18, 5.66], [3.25, 5.0, 6.15], [6.83, 7.77, 0.83], [8.63, 3.07, 8.29], [8.07, 2.13, 10.46], [1.53, 0.52, 5.83], [1.47, 6.94, 7.74], [2.9, 3.11, 0.9], [10.13, 1.37, 7.2], [1.18, 4.6, 9.03], [5.59, 2.33, 10.45], [4.06, 2.41, 5.63], [4.93, 4.93, 1.3], [10.44, 6.75, 5.2], [6.66, 7.6, 8.93], [5.09, 4.46, 3.99], [9.2, 4.35, 3.45], [4.92, 0.58, 1.6], [10.16, 5.19, 0.51], [2.74, 9.74, 7.73], [4.15, 2.48, 3.01], [6.7, 4.89, 9.67], [5.76, 2.96, 7.79], [9.07, 7.46, 2.81], [9.87, 7.96, 10.0], [1.97, 0.37, 0.54], [3.95, 9.92, 4.94], [0.18, 9.04, 6.49], [0.08, 2.61, 1.69], [0.47, 2.31, 9.39], [6.25, 6.54, 3.48], [4.24, 7.41, 0.59], [7.26, 2.8, 5.16], [3.26, 7.31, 5.89], [2.0, 5.81, 0.58], [9.78, 0.01, 0.57], [10.07, 1.8, 4.51], [0.42, 4.25, 5.68], [1.97, 8.23, 10.1], [10.13, 9.83, 3.88], [0.67, 6.28, 2.83], [1.8, 2.8, 7.03]], "Ti": [[6.68, 7.36, 7.08], [5.5, 2.64, 4.54], [6.32, 4.89, 2.45], [9.58, 5.62, 2.2], [6.91, 3.21, 9.16], [3.52, 4.07, 2.49], [6.22, 9.79, 4.71], [8.46, 2.74, 3.82], [10.15, 7.24, 6.85], [0.77, 9.66, 0.06]], "Zr": [[1.02, 3.66, 0.3], [5.16, 6.14, 9.88], [10.47, 3.81, 7.69], [1.62, 5.81, 4.7], [1.59, 0.9, 7.9], [6.9, 1.4, 1.28], [5.26, 9.13, 1.09], [1.39, 2.5, 5.0], [3.65, 0.37, 3.27], [10.51, 0.77, 2.38], [2.46, 7.4, 1.84]]}}, "density": {"method": "The volume that VASP's r²SCAN+rVV10 gave after the learned potential's quench.", "known_error": "It was 4% from the measured density (root mean square) in 45 oxide glasses and dense films.", "g_per_cm3": 5.63}, "thermal_conductivity": {"method": "Calculated by the harmonic theory of Allen and Feldman, in r²SCAN+rVV10 without spin, by our plane-wave PAW DFT code. That relaxed the cell's atoms again at its volume, to 0.003 eV/Å, and found its force constants by perturbation theory, at 500 eV and Γ. They were interpolated to 4×4×4 wavevectors, with the long-ranged forces of the Born charges. A mode's diffusivity sums its couplings to the others by the heat flux, and we gave that sum's delta function a Gaussian's standard deviation of 1.2 meV, which is four spacings of the lower half of the modes. The modes have Bose–Einstein statistics, and the structure is frozen at every temperature. Anharmonicity, the long free paths of sound waves, any electrons' heat and a film's interfaces are left out.", "known_error": "It usually reads low, and it failed its check on films. For about 55 bulk oxide glasses at room temperature, it gave a median 0.8 of the measured value, and 0.65 to 1.1 for eight in ten. About a quarter of those were measured as diffusivities, which we multiplied by our own heat capacities. For 19 oxide and nitride films the median was 0.8 too, but that range was 0.5 to 1.6, and it predicted the changes between one laboratory's films no better than assuming none. In–Zn and In–Ga–Zn oxides read 0.45 to 0.75, and no oxide of Hf or Zr could be checked. Other temperatures are nearly unchecked, and the cold values can be much lower still, as Si₃N₄'s was at 100 K.", "at_300_k_w_per_m_k": 0.92, "along_x_y_and_z_at_300_k_w_per_m_k": [0.961, 0.962, 0.838], "by_temperature_w_per_m_k": {"100 K": 0.413, "150 K": 0.598, "200 K": 0.739, "250 K": 0.844, "300 K": 0.92, "400 K": 1.02, "500 K": 1.07, "600 K": 1.11}}, "dielectric_response": {"method": "Perturbation theory in r²SCAN+rVV10 by our DFT code, on a shifted 2×2×2 mesh, with the ions' part from the harmonic modes at Γ. One soft mode can dominate that part in a cell.", "known_error": "These weren't themselves checked against measurements. In 356 oxide cells both constants were a median 2% above those of a method in VASP, whose static constant erred by about 25% against measured oxides. That one was 1.6 to 1.8 times too high for five of nine films with much La or Zr, and only 0.4 to 0.6 of the four highest measured constants, those of Nb₂O₅, SrTa₂O₆, LaLuO₃ and a bismuth borate.", "electronic_dielectric_constant": 4.5, "static_dielectric_constant": 19.8, "mean_born_charges_e": {"Al": 3.05, "Hf": 5.19, "O": -2.47, "Ti": 4.72, "Zr": 5.19}}, "run_times": ["r²SCAN+rVV10 relaxation, perturbation theory with a field and Allen–Feldman sums in our DFT code (97 atoms): 638 s on 16 vCPUs (AMD EPYC)."]}